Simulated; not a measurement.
{"formula": "C23H13NO2", "space_group": "P2_1/m", "property": "electric field gradients and quadrupole couplings", "method": {"name": "r²SCAN+rVV10", "program": "dft", "known_error": "In our tests on 74 crystals, 83 quadrupole couplings of various elements lay typically 10% from the measured ones, and within 25% four times in five, though small ones can be far off."}, "notes": ["The gradients are for atoms at rest. Vzz is the tensor's principal value of largest size. A coupling is the size of eQVzz/h, for the isotope's tabulated quadrupole moment Q (Stone, IAEA, INDC(NDS)-0833, 2021). A site's number counts its element's sites in the structure's order.", "Our tests had no ²H, and no ¹⁴N in a molecule. Where water or a CH₃, NH₃ or NH₄ group turns, a measured coupling is an average, and can be far smaller."], "caution": "The crystal's structure or ground state is in some doubt; see the notes after the results.", "structure": {"cell": {"a": 9.571, "b": 6.826, "c": 11.675, "beta": 94.75}, "sites": [["C", "2e", -0.0015, 0.25, 0.1234], ["C", "2e", 0.0136, 0.25, 0.5736], ["C", "2e", 0.0644, 0.25, 0.8973], ["C", "2e", 0.0954, 0.25, 0.7756], ["C", "2e", 0.1514, 0.25, 0.5428], ["C", "2e", 0.1419, 0.25, 0.1012], ["C", "2e", 0.1754, 0.25, 0.9874], ["C", "2e", 0.2339, 0.25, 0.7441], ["C", "2e", 0.2603, 0.25, 0.6283], ["C", "2e", 0.2507, 0.25, 0.1997], ["C", "2e", 0.3227, 0.25, 0.9591], ["C", "2e", 0.353, 0.25, 0.8315], ["C", "2e", 0.4564, 0.25, 0.3835], ["C", "2e", 0.7118, 0.25, 0.1575], ["C", "2e", 0.7519, 0.25, 0.0469], ["C", "2e", 0.8131, 0.25, 0.2522], ["C", "2e", 0.8957, 0.25, 0.0274], ["C", "2e", 0.9534, 0.25, 0.2357], ["C", "2e", 0.9862, 0.25, 0.6883], ["C", "4f", 0.3018, 0.0734, 0.2462], ["C", "4f", 0.4043, 0.074, 0.3378], ["H", "2e", 0.0315, 0.25, 0.3082], ["H", "2e", 0.1745, 0.25, 0.4535], ["H", "2e", 0.368, 0.25, 0.6068], ["H", "2e", 0.5388, 0.25, 0.4532], ["H", "2e", 0.6013, 0.25, 0.1712], ["H", "2e", 0.6734, 0.25, 0.9742], ["H", "2e", 0.7788, 0.25, 0.3383], ["H", "2e", 0.8795, 0.25, 0.7118], ["H", "2e", 0.9269, 0.25, 0.5077], ["H", "4f", 0.2646, 0.5631, 0.2074], ["H", "4f", 0.4455, 0.5642, 0.3711], ["O", "2e", 0.4227, 0.25, 0.0299], ["O", "2e", 0.4746, 0.25, 0.8085], ["N", "2e", 0.9309, 0.25, 0.9173]], "relaxed_in": "r²SCAN+rVV10", "starting_structure": "a measured one from the Crystallography Open Database"}, "values": {"sites": {"C1": {"Vzz_1e21_V_per_m2": 2.53, "asymmetry": 0.14}, "C2": {"Vzz_1e21_V_per_m2": 3.41, "asymmetry": 0.14}, "C3": {"Vzz_1e21_V_per_m2": 2.82, "asymmetry": 0.21}, "C4": {"Vzz_1e21_V_per_m2": 2.89, "asymmetry": 0.36}, "C5": {"Vzz_1e21_V_per_m2": 3.24, "asymmetry": 0.07}, "C6": {"Vzz_1e21_V_per_m2": 3.91, "asymmetry": 0.13}, "C7": {"Vzz_1e21_V_per_m2": 1.79, "asymmetry": 0.25}, "C8": {"Vzz_1e21_V_per_m2": 2.37, "asymmetry": 0.26}, "C9": {"Vzz_1e21_V_per_m2": 3.45, "asymmetry": 0.1}, "C10": {"Vzz_1e21_V_per_m2": 2.29, "asymmetry": 0.69}, "C11": {"Vzz_1e21_V_per_m2": 4.42, "asymmetry": 0.07}, "C12": {"Vzz_1e21_V_per_m2": 4.56, "asymmetry": 0.15}, "C13": {"Vzz_1e21_V_per_m2": 2.61, "asymmetry": 0.3}, "C14": {"Vzz_1e21_V_per_m2": 3.85, "asymmetry": 0.14}, "C15": {"Vzz_1e21_V_per_m2": 3.3, "asymmetry": 0.24}, "C16": {"Vzz_1e21_V_per_m2": 2.99, "asymmetry": 0.19}, "C17": {"Vzz_1e21_V_per_m2": 2.73, "asymmetry": 0.79}, "C18": {"Vzz_1e21_V_per_m2": 3.0, "asymmetry": 0.29}, "C19": {"Vzz_1e21_V_per_m2": 3.24, "asymmetry": 0.15}, "C20": {"Vzz_1e21_V_per_m2": 2.8, "asymmetry": 0.12}, "C21": {"Vzz_1e21_V_per_m2": 2.97, "asymmetry": 0.16}, "H1": {"Vzz_1e21_V_per_m2": 2.94, "asymmetry": 0.07, "isotope": "2H", "quadrupole_coupling_size_MHz": 0.203, "highest_NQR_line_MHz": 0.156}, "H2": {"Vzz_1e21_V_per_m2": 2.87, "asymmetry": 0.07, "isotope": "2H", "quadrupole_coupling_size_MHz": 0.198, "highest_NQR_line_MHz": 0.152}, "H3": {"Vzz_1e21_V_per_m2": 2.95, "asymmetry": 0.03, "isotope": "2H", "quadrupole_coupling_size_MHz": 0.204, "highest_NQR_line_MHz": 0.154}, "H4": {"Vzz_1e21_V_per_m2": 2.91, "asymmetry": 0.06, "isotope": "2H", "quadrupole_coupling_size_MHz": 0.201, "highest_NQR_line_MHz": 0.154}, "H5": {"Vzz_1e21_V_per_m2": 2.8, "asymmetry": 0.03, "isotope": "2H", "quadrupole_coupling_size_MHz": 0.194, "highest_NQR_line_MHz": 0.147}, "H6": {"Vzz_1e21_V_per_m2": 2.73, "asymmetry": 0.04, "isotope": "2H", "quadrupole_coupling_size_MHz": 0.189, "highest_NQR_line_MHz": 0.143}, "H7": {"Vzz_1e21_V_per_m2": 2.91, "asymmetry": 0.07, "isotope": "2H", "quadrupole_coupling_size_MHz": 0.201, "highest_NQR_line_MHz": 0.154}, "H8": {"Vzz_1e21_V_per_m2": 2.95, "asymmetry": 0.04, "isotope": "2H", "quadrupole_coupling_size_MHz": 0.204, "highest_NQR_line_MHz": 0.155}, "H9": {"Vzz_1e21_V_per_m2": 2.9, "asymmetry": 0.06, "isotope": "2H", "quadrupole_coupling_size_MHz": 0.201, "highest_NQR_line_MHz": 0.153}, "H10": {"Vzz_1e21_V_per_m2": 2.82, "asymmetry": 0.07, "isotope": "2H", "quadrupole_coupling_size_MHz": 0.195, "highest_NQR_line_MHz": 0.15}, "H11": {"Vzz_1e21_V_per_m2": 2.97, "asymmetry": 0.06, "isotope": "2H", "quadrupole_coupling_size_MHz": 0.205, "highest_NQR_line_MHz": 0.157}, "O1": {"Vzz_1e21_V_per_m2": -19.2, "asymmetry": 0.42, "isotope": "17O", "quadrupole_coupling_size_MHz": 11.9, "highest_NQR_line_MHz": 3.45}, "O2": {"Vzz_1e21_V_per_m2": -18.6, "asymmetry": 0.4, "isotope": "17O", "quadrupole_coupling_size_MHz": 11.5, "highest_NQR_line_MHz": 3.35}, "N": {"Vzz_1e21_V_per_m2": -9.4, "asymmetry": 0.21, "Vzz_axis": "at 58° to its shortest bond (to C)", "isotope": "14N", "quadrupole_coupling_size_MHz": 4.65, "highest_NQR_line_MHz": 3.73}}}, "ground_state": {"method": "r²SCAN+rVV10", "program": "dft", "energy_above_hull_meV_per_atom": 226, "magnetic_order": "none"}, "notes_on_the_results": {"notes": ["By Löwdin's projections, N's p orbital along the axis of Vzz holds 1.61 electrons, and the two across it 1.15 each on average. These counts move charge from anions to cations, so they compare only between sites with like neighbours, and to about 0.03 electron. In our tests such counts followed large changes of a gradient, but not always those of about 10%.", "The remaining notes are on the crystal's structure and ground state.", "Its volume ends 6% smaller than in the measured structure from which it began. The calculation leaves out thermal and zero-point expansion.", "In our tests on crystals of molecules, so narrow a gap in r²SCAN+rVV10 was typically 25 to 40% narrower than HSE06's, which may itself be too narrow."]}, "run_times": {"this_property": ["r²SCAN+rVV10 single point with electric field gradients (78 atoms, 60 k-points): 35 s on 16 vCPUs (Intel Xeon).", "r²SCAN+rVV10 single point (78 atoms, 60 k-points): 73 s on 16 vCPUs (Intel Xeon).", "Together these used 29 vCPU-minutes."]}}